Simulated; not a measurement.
{"material": "amorphous Ta₅₃W₂₄Si₂₃ oxide", "family": "optical oxide films and glasses", "design": {"base": "Ta", "second": "W", "second_percent": 24, "third": "Si", "third_percent": 23, "fourth": null, "fourth_percent": 0}, "nominal_atomic_percent": {"O": 71.47, "Si": 6.56, "Ta": 15.12, "W": 6.85}, "method": "One cell of this glass, which learned potentials quenched from the melt and DFT then relaxed. One cell's values scatter about the glass's. Springs kept the hot anions from pairing. So fast a quench leaves more disorder than a real glass has, and the composition may really crystallise or unmix. VASP then calculated the cells in r²SCAN+rVV10 at one k-point, without spin. A cell counts as relaxed if no force is over 0.15 eV/Å. A learned potential proposes how the ions follow a strain or a field, and directions in which it slides are pinned. That can leave one cell's modulus a fifth too high. The moduli are Voigt's averages, an upper bound. Neighbours are counted within 1.32 times the cation's usual distance to its three nearest anions, and their means are over the cations. The mean bond length averages each kind of bond's median. The formation energy is from the elements' crystals and molecules, whose runs had their own cutoff and k-meshes, with no correction. The electrons' responses are plain r²SCAN's. The spectrum is of independent electrons on a finer mesh, with the empty bands raised by HSE06's shift. Tauc's line is fitted where α is 30,000 to 200,000 per cm, and no gap is given where it ends well below the cells' lowest transitions. The index is at 633 nm, from ε∞ in a finite field, with that spectrum's dispersion.", "check_against_measurements": {"summary": "Against measurements on dense films and bulk glasses of oxides and oxynitrides, this method's mean error, and its root-mean-square error in a change, were: density 1% low and 5% (45 cases); Young's modulus 18% low and 21% (29 cases); index 1% high and 3% (34 cases); dielectric constant κ 3% low and 37% (76 cases); Tauc gap 13% low and 23% (31 cases, and 1 with no value). Over amorphous materials of all sorts, they were 1% high and 2% for 50 bond lengths, and 1% high and 13% for 53 coordination numbers. No formation energy or thermal conductivity was compared.", "properties": {"density": {"bar": "met", "least_change_taken_as_resolved": "12%"}, "Young's modulus": {"bar": "missed, with an error in a change of 21% (23% among films), against a bar of 11% and 64% for predicting no change", "least_change_taken_as_resolved": "26%"}, "refractive index": {"bar": "missed, with an error in a change of 4.1% among films, against a bar of 3.5% and 19% for predicting no change", "least_change_taken_as_resolved": "7%"}, "dielectric constant κ": {"bar": "missed, with an error in a change of 37% (45% among films), against a bar of 15% and 90% for predicting no change", "least_change_taken_as_resolved": "57%"}, "Tauc gap": {"bar": "missed, with an error in a change of 23%, against a bar of 9% and 39% for predicting no change", "least_change_taken_as_resolved": "26%"}, "mean bond length": {"bar": "missed, with an error in a change of 2.7% among films, against a bar of 2% and 22% for predicting no change", "least_change_taken_as_resolved": "4%"}, "mean coordination number": {"bar": "missed, with an error in a change of 13% (15% among films), against a bar of 10% and 69% for predicting no change", "least_change_taken_as_resolved": "17%"}}}, "atoms_in_the_cell": {"O": 72, "Si": 7, "Ta": 16, "W": 6}, "density_g_per_cm3": 5.37, "youngs_modulus_gpa": 52.993, "mean_coordination": 5.034, "mean_bond_length_angstrom": 1.865, "formation_energy_ev_per_atom": -2.775, "static_dielectric_constant": 11.545, "refractive_index": 1.844, "tauc_gap_ev": 4.168, "bulk_modulus_gpa": 37.266, "shear_modulus_gpa": 20.979, "electronic_dielectric_constant": 3.265, "hse06_gap_between_levels_at_gamma_ev": 4.356, "failures": [], "structure_from_the_learned_potential": {"cubic_cell_side_angstrom": 11.878, "positions_angstrom": {"O": [[0.854, 0.904, 2.62], [10.811, 3.492, 6.548], [4.805, 1.352, 6.446], [8.51, 7.303, 10.429], [5.516, 8.12, 11.551], [8.078, 11.652, 0.072], [11.11, 1.398, 11.781], [4.077, 4.635, 8.763], [9.006, 9.969, 9.943], [6.959, 8.632, 8.865], [6.43, 3.424, 8.516], [5.802, 10.929, 1.136], [3.465, 6.434, 10.703], [5.48, 2.902, 10.9], [1.831, 7.503, 8.679], [1.55, 4.899, 11.86], [9.934, 0.795, 2.58], [1.388, 4.782, 9.245], [10.968, 5.462, 8.257], [3.18, 5.644, 3.773], [2.911, 2.634, 10.161], [10.523, 8.66, 4.307], [3.173, 9.189, 10.281], [1.571, 2.725, 7.357], [6.45, 1.617, 1.068], [3.478, 3.861, 5.965], [9.502, 9.44, 7.168], [10.129, 0.502, 9.571], [6.548, 4.385, 1.375], [1.642, 7.257, 4.92], [1.886, 3.625, 2.597], [1.382, 11.435, 0.23], [0.911, 0.75, 9.844], [11.616, 8.087, 6.575], [4.071, 8.207, 4.158], [7.627, 1.67, 10.08], [10.181, 1.635, 5.068], [6.252, 7.863, 6.165], [4.095, 8.705, 7.973], [7.557, 0.001, 2.815], [8.405, 4.609, 6.073], [8.082, 2.54, 4.239], [10.881, 7.946, 9.109], [3.421, 9.763, 0.979], [1.454, 8.3, 0.106], [0.376, 10.563, 5.88], [8.589, 7.023, 7.435], [4.397, 2.693, 2.377], [6.19, 5.858, 9.45], [3.927, 4.356, 0.46], [1.716, 9.174, 2.901], [7.439, 11.499, 8.416], [2.17, 1.996, 0.67], [2.29, 0.267, 6.771], [2.949, 9.779, 5.811], [5.447, 1.048, 8.798], [9.571, 11.013, 5.011], [3.569, 0.181, 2.164], [3.983, 0.055, 11.403], [2.572, 1.733, 4.525], [7.92, 6.673, 4.567], [1.129, 5.433, 6.731], [3.465, 7.007, 1.567], [5.99, 5.344, 6.854], [7.359, 0.541, 5.873], [3.807, 6.791, 6.386], [11.36, 10.37, 1.524], [1.226, 6.485, 2.374], [11.278, 2.823, 9.403], [5.47, 10.52, 6.613], [1.769, 10.027, 8.143], [10.288, 4.305, 3.888]], "Si": [[5.617, 4.805, 8.333], [1.847, 10.611, 6.624], [4.229, 11.18, 0.977], [7.025, 0.117, 1.294], [11.344, 1.404, 10.15], [2.707, 8.866, 8.786], [6.2, 2.246, 9.602]], "Ta": [[2.981, 1.975, 6.307], [11.358, 0.396, 1.52], [2.726, 5.53, 5.641], [0.111, 3.848, 7.957], [8.431, 11.804, 10.051], [6.702, 7.464, 10.203], [1.295, 9.77, 1.127], [3.6, 7.955, 11.717], [9.117, 8.472, 8.824], [8.721, 0.721, 4.208], [0.187, 6.957, 7.92], [2.631, 1.834, 2.627], [2.338, 5.16, 1.618], [2.845, 4.573, 10.296], [4.526, 8.608, 6.121], [2.397, 1.035, 11.034]], "W": [[7.497, 6.333, 6.178], [9.534, 3.445, 5.136], [5.426, 3.211, 0.909], [6.14, 0.183, 7.13], [2.494, 7.572, 3.42], [10.63, 9.644, 5.682]]}}, "structure_relaxed_by_dft": {"cubic_cell_side_angstrom": 11.825, "positions_angstrom": {"O": [[0.824, 0.893, 2.59], [10.792, 3.423, 6.495], [4.839, 1.37, 6.396], [8.522, 7.18, 10.442], [5.541, 8.065, 11.586], [8.078, 11.625, 0.117], [11.023, 1.386, 11.689], [4.027, 4.655, 8.704], [8.921, 9.872, 9.965], [6.926, 8.465, 8.884], [6.304, 3.308, 8.418], [5.784, 10.884, 1.139], [3.492, 6.434, 10.639], [5.362, 2.837, 10.827], [1.901, 7.489, 8.678], [1.475, 4.925, 11.773], [9.868, 0.759, 2.549], [1.324, 4.906, 9.184], [10.866, 5.44, 8.164], [3.122, 5.605, 3.726], [2.81, 2.665, 10.058], [10.39, 8.505, 4.451], [3.261, 9.195, 10.234], [1.611, 2.759, 7.345], [6.394, 1.629, 1.083], [3.525, 3.867, 5.928], [9.513, 9.439, 7.259], [10.054, 0.476, 9.467], [6.48, 4.41, 1.29], [1.637, 7.254, 4.892], [1.781, 3.618, 2.555], [1.368, 11.41, 0.227], [0.881, 0.71, 9.767], [11.645, 8.095, 6.665], [4.069, 8.162, 4.085], [7.535, 1.617, 10.036], [10.192, 1.657, 4.962], [6.284, 7.85, 6.111], [4.139, 8.686, 7.905], [7.503, 0.018, 2.846], [8.39, 4.571, 6.13], [8.051, 2.549, 4.232], [10.872, 7.88, 9.171], [3.401, 9.738, 0.993], [1.482, 8.249, 0.053], [0.395, 10.524, 5.851], [8.618, 7.018, 7.381], [4.324, 2.773, 2.364], [6.226, 5.7, 9.466], [3.845, 4.358, 0.39], [1.679, 9.172, 2.879], [7.381, 11.386, 8.385], [2.184, 1.997, 0.631], [2.322, 0.285, 6.743], [2.949, 9.733, 5.759], [5.349, 0.939, 8.769], [9.539, 10.947, 5.024], [3.57, 0.226, 2.171], [3.971, 0.072, 11.352], [2.569, 1.759, 4.51], [7.883, 6.56, 4.516], [1.121, 5.411, 6.681], [3.445, 6.973, 1.567], [5.975, 5.335, 6.839], [7.392, 0.568, 5.887], [3.816, 6.778, 6.323], [11.277, 10.289, 1.467], [1.174, 6.495, 2.339], [11.221, 2.816, 9.35], [5.469, 10.47, 6.478], [1.818, 10.014, 8.117], [10.217, 4.402, 3.882]], "Si": [[5.586, 4.75, 8.297], [1.861, 10.581, 6.589], [4.213, 11.158, 0.985], [7.0, 0.132, 1.316], [11.265, 1.378, 10.063], [2.766, 8.854, 8.746], [6.098, 2.162, 9.548]], "Ta": [[3.011, 1.993, 6.294], [11.276, 0.367, 1.469], [2.718, 5.51, 5.606], [0.104, 3.847, 7.908], [8.378, 11.712, 10.021], [6.7, 7.315, 10.251], [1.272, 9.714, 1.081], [3.626, 7.948, 11.677], [9.089, 8.357, 8.852], [8.711, 0.711, 4.218], [0.233, 6.909, 7.973], [2.56, 1.841, 2.613], [2.277, 5.151, 1.585], [2.798, 4.598, 10.237], [4.534, 8.586, 6.051], [2.384, 1.035, 10.936]], "W": [[7.475, 6.32, 6.152], [9.489, 3.47, 5.1], [5.355, 3.205, 0.887], [6.129, 0.165, 7.087], [2.466, 7.564, 3.375], [10.588, 9.589, 5.745]]}}, "run_times": ["melt and quench on the learned potential PET-MAD-S 1.6 (with VASP's single points, to correct its pressure), 6 runs (98 to 102 atoms): 7,112 to 13,125 s each on 4 vCPUs (AMD EPYC, Intel Xeon).", "r²SCAN+rVV10 relaxation in VASP, 6 runs (98 to 102 atoms): 431 to 3,355 s each on 16 vCPUs (AMD EPYC, Intel Xeon).", "r²SCAN response to a field in VASP, 4 runs (98 to 102 atoms): 2,924 to 4,131 s each on 16 vCPUs (AMD EPYC).", "r²SCAN+rVV10 force constants in VASP, 4 runs (98 to 102 atoms): 646 to 1,448 s each on 16 vCPUs (AMD EPYC, Intel Xeon).", "r²SCAN+rVV10 elastic constants in VASP, 6 runs (98 to 102 atoms): 1,119 to 1,983 s each on 16 vCPUs (AMD EPYC, Intel Xeon).", "HSE06 levels in VASP, 4 runs (98 to 102 atoms): 333 to 467 s each on 16 vCPUs (AMD EPYC, Intel Xeon).", "r²SCAN optical spectrum in VASP, 4 runs (98 to 102 atoms): 645 to 1,363 s each on 16 vCPUs (AMD EPYC, Intel Xeon).", "r²SCAN response to a field in VASP (again, by damped steps, as the Born charges had missed their sum rule), 2 runs (98 to 101 atoms): 4,200 to 6,031 s each on 16 vCPUs (AMD EPYC)."]}